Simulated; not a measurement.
{"formula": "BaNiO3", "space_group": "P6_3/mmc", "property": "infrared spectrum", "method": {"name": "r²SCAN+U (U = 2.4 eV on Ni), from the harmonic vibrations at Γ and the Born charges", "program": "dft", "known_error": "In our tests of r²SCAN on 200 measured infrared and Raman lines of 41 crystals, half of the frequencies were within 1.6% and nine in ten within 7%, soft ones worst, but no intensity was compared with a measurement."}, "notes": ["By symmetry, the optical modes are A1g + E1g + 3E2g, seen in Raman spectra alone; 2A2u + 3E1u, seen in infrared spectra alone; and A2g + 2B1g + B1u + 2B2u + 2E2u, seen in neither.", "The lines are at their harmonic, transverse frequencies. Stability away from Γ wasn't calculated. Only some are described one by one, mostly the strongest. Intensities are areas, averaged over directions and for a mole of the formula as it's written. A relative one has the largest as 100, and is null where symmetry forbids the line. Brackets give the direction of the field that is absorbed. Only the main shares of the kinetic energy are given. A line with no motion named may still stretch bonds.", "The remaining notes are on the crystal's structure and ground state.", "In a compound of low-spin Fe, Co or Ni without moments, the gap in r²SCAN+U can be too wide as well as too narrow."], "caution": "Some of these results are doubtful; see the notes after them.", "structure": {"cell": {"a": 5.65, "c": 4.779}, "sites": [["Ba", "2c", "1/3", "2/3", 0.25], ["Ni", "2a", 0, 0, 0], ["O", "6h", 0.8531, 0.7062, 0.25]], "relaxed_in": "r²SCAN+U (U = 2.4 eV on Ni)", "starting_structure": "a calculated one from the Materials Project"}, "values": {"infrared_active_lines": 5, "strongest_line_cm-1": 488, "its_intensity_km_per_mol": 1507, "total_intensity_km_per_mol": 2708, "highest_polar_longitudinal_frequency_cm-1": 668, "lines": [{"frequency_cm-1": 33, "symmetry": "A2u (∥ c)", "relative_intensity": 8, "raman_active": false, "kinetic_energy": "Ba 44%, Ni 30%, O 26%"}, {"frequency_cm-1": 140, "symmetry": "E1u (⊥ c)", "relative_intensity": 24, "raman_active": false, "kinetic_energy": "Ba 43%, Ni 31%, O 25%"}, {"frequency_cm-1": 488, "symmetry": "A2u (∥ c)", "relative_intensity": 100, "raman_active": false, "kinetic_energy": "O 55%, Ni 45%", "motion": "stretches Ni–O"}, {"frequency_cm-1": 617, "symmetry": "E1u (⊥ c)", "relative_intensity": 46, "raman_active": false, "kinetic_energy": "O 61%, Ni 39%", "motion": "stretches Ni–O"}, {"frequency_cm-1": 647, "symmetry": "B2u", "relative_intensity": null, "raman_active": false, "kinetic_energy": "O 53%, Ni 47%", "motion": "stretches Ni–O"}], "all_absorbing_lines_cm-1": [33, 140, 430, 488, 617], "their_relative_intensities": [8, 24, 1, 100, 46]}, "ground_state": {"method": "r²SCAN+U", "program": "dft", "energy_above_hull_meV_per_atom": 0, "magnetic_order": "none"}, "notes_on_the_results": {"notes": ["The Born charges, as means over directions and each element's atoms, are 3.06 for Ba, 2.45 for Ni and −1.84 for O.", "The polar mode at 33 cm⁻¹ is so soft that a small error in the forces would move it far.", "The remaining notes are on the crystal's structure and ground state.", "The crystal's relaxation began in space group P6_3mc with 10 atoms in the primitive cell, and ended within 0.03 Å of the higher symmetry of space group P6_3/mmc."]}, "run_times": {"this_property": ["r²SCAN+U DFPT Γ-point phonons, permittivity and Born charges with their ground state (10 atoms, 150 k-points, 6×6×6 k-mesh for the field's response in a reduced basis): 4.6 min on 16 vCPUs (AMD EPYC)."]}}